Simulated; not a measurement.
{"formula": "Ti3GaC", "space_group": "P4/mbm", "property": "electric field gradients and quadrupole couplings", "method": {"name": "r²SCAN", "program": "dft", "known_error": "In our tests on 74 crystals, 83 quadrupole couplings of various elements lay typically 10% from the measured ones, and within 25% four times in five, though small ones can be far off."}, "notes": ["The gradients are for atoms at rest. Vzz is the tensor's principal value of largest size. A coupling is the size of eQVzz/h, for the isotope's tabulated quadrupole moment Q (Stone, IAEA, INDC(NDS)-0833, 2021). A site's number counts its element's sites in the structure's order."], "caution": "Some of these results are doubtful; see the notes after them.", "values": {"sites": {"Ti1": {"Vzz_1e21_V_per_m2": -12.3, "asymmetry": 0.0, "isotope": "49Ti", "quadrupole_coupling_size_MHz": 73.3, "highest_NQR_line_MHz": 15.7}, "Ti2": {"Vzz_1e21_V_per_m2": -12.1, "asymmetry": 0.2, "isotope": "49Ti", "quadrupole_coupling_size_MHz": 72.2, "highest_NQR_line_MHz": 15.4}, "Ga": {"Vzz_1e21_V_per_m2": 3.96, "asymmetry": 0.65, "Vzz_axis": "at right angles to c", "isotope": "69Ga", "quadrupole_coupling_size_MHz": 16.4, "highest_NQR_line_MHz": 8.76}, "C": {"Vzz_1e21_V_per_m2": 0.2, "asymmetry": 0.0}}}, "structure": {"cell": {"a": 5.828, "c": 4.189}, "sites": [["Ti", "2a", 0, 0, 0], ["Ti", "4h", 0.219, 0.719, 0.5], ["Ga", "2d", 0, 0.5, 0], ["C", "2b", 0, 0, 0.5]], "relaxed_in": "r²SCAN", "starting_structure": "a calculated one from the Alexandria database"}, "ground_state": {"method": "r²SCAN", "program": "dft", "energy_above_hull_meV_per_atom": 47, "magnetic_order": "none"}, "notes_on_the_results": {"notes": ["By Löwdin's projections, Ga's p orbital along the axis of Vzz holds 0.91 electrons, and the two across it 0.96 each on average. These counts move charge from anions to cations, so they compare only between sites with like neighbours, and to about 0.03 electron. In our tests an imbalance of under 0.2 electron followed the gradient poorly.", "At Ti1, Ti2 and C, a coarser mesh of k-points may change the gradient by up to a quarter, or by 0.04 × 10²¹ V/m² where it is small.", "The remaining notes are on the crystal's structure and ground state.", "The crystal lies 47 meV per atom above another structure of this formula, one from OQMD in space group Cmcm."]}, "run_times": {"this_property": ["r²SCAN single point with electric field gradients (10 atoms, 2,816 k-points): 14 s on 16 vCPUs (AMD EPYC).", "r²SCAN single point with electric field gradients (10 atoms, 1,296 k-points): 25 s on 4 vCPUs (AMD EPYC).", "r²SCAN single point (10 atoms, 576 k-points): 23 s on 4 vCPUs (AMD EPYC).", "Together these used 6.9 vCPU-minutes."]}}